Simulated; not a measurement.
{"material": "amorphous Ge₂₃Te₆₆Se₁₁", "nominal_atomic_percent": {"Ge": 23.0, "Se": 11.0, "Te": 66.0}, "how_its_cells_were_made": "A learned potential (a NEP) cooled 6 melts of about 100 atoms (starting temperature 1200 K) at 0.7 K/ps, under 0.3 GPa, and another, PET-MAD, annealed them. VASP, in r²SCAN+rVV10 without spin, then relaxed each glass's atoms and volume at 0 K. The melts were cooled under a load, which was chosen to bring six trial glasses near their measured densities. So fast a quench leaves more disorder than a real glass has, and the composition may really crystallise or unmix.", "cell": "Number 3 of 6. One cell's values scatter about the glass's.", "atoms_in_the_cell": {"Ge": 23, "Se": 11, "Te": 66}, "structure": {"method": "A learned potential's quench, last relaxed in r²SCAN+rVV10 by our DFT code.", "cubic_cell_side_angstrom": 15.229, "positions_angstrom": {"Ge": [[2.53, 11.98, 14.26], [5.15, 1.73, 2.23], [10.85, 3.71, 0.71], [8.21, 15.12, 7.41], [13.8, 3.92, 5.75], [7.84, 3.37, 7.64], [9.94, 8.2, 1.08], [5.81, 10.5, 1.54], [11.32, 1.84, 13.13], [11.6, 6.1, 0.91], [10.46, 5.66, 6.45], [2.11, 11.05, 1.32], [15.2, 10.06, 8.35], [11.24, 9.99, 9.14], [4.84, 0.59, 13.72], [11.3, 13.62, 7.92], [4.86, 12.2, 13.46], [5.72, 4.44, 13.07], [14.74, 12.03, 13.34], [13.47, 11.53, 1.4], [14.32, 0.56, 6.65], [11.33, 13.02, 13.72], [4.85, 6.46, 9.86]], "Se": [[6.14, 13.93, 14.43], [12.86, 2.35, 7.25], [12.26, 13.49, 0.68], [6.38, 15.18, 8.9], [10.3, 12.13, 9.51], [12.77, 6.07, 5.96], [13.01, 12.91, 12.01], [10.16, 0.29, 8.73], [14.07, 10.25, 14.75], [7.98, 1.74, 5.93], [0.31, 12.27, 2.4]], "Te": [[5.48, 8.68, 8.65], [2.2, 14.69, 4.56], [8.54, 8.01, 3.36], [10.18, 4.13, 8.5], [7.02, 5.47, 11.02], [1.42, 10.68, 12.19], [12.61, 1.78, 10.91], [5.08, 12.38, 6.95], [9.15, 7.84, 7.15], [5.76, 6.1, 15.16], [1.65, 0.68, 7.15], [8.68, 0.08, 1.11], [14.05, 0.05, 4.13], [0.95, 0.57, 11.85], [8.24, 12.95, 5.92], [3.27, 1.4, 0.39], [1.21, 2.52, 9.65], [12.21, 9.89, 3.0], [6.84, 2.37, 9.83], [2.3, 8.7, 5.74], [8.14, 10.81, 2.6], [12.62, 6.0, 13.61], [0.83, 14.01, 14.44], [14.61, 9.14, 4.32], [5.88, 9.96, 14.2], [5.08, 12.26, 10.89], [13.58, 9.66, 10.42], [10.88, 13.54, 5.36], [9.81, 3.96, 13.49], [13.83, 13.89, 8.37], [8.26, 7.09, 14.36], [6.86, 10.14, 10.52], [4.17, 5.1, 3.52], [4.7, 14.99, 5.76], [13.69, 6.85, 10.01], [15.23, 6.88, 14.1], [9.4, 2.36, 2.57], [6.53, 5.26, 6.4], [9.87, 14.92, 12.74], [4.2, 4.87, 7.93], [13.82, 2.9, 3.31], [11.32, 9.49, 6.61], [4.12, 12.35, 2.36], [2.45, 11.66, 6.36], [3.2, 4.14, 12.51], [1.95, 11.58, 9.14], [0.77, 7.64, 7.98], [2.41, 8.43, 1.44], [12.63, 1.89, 0.13], [1.65, 6.04, 4.3], [6.82, 3.79, 1.71], [9.1, 5.09, 4.34], [0.49, 4.86, 0.6], [2.99, 6.73, 11.66], [6.73, 14.96, 3.06], [3.6, 15.19, 11.47], [14.26, 11.23, 6.14], [1.05, 4.43, 6.5], [9.41, 11.26, 13.6], [4.88, 8.37, 2.72], [10.84, 8.99, 12.88], [14.38, 3.97, 10.91], [3.4, 2.42, 4.11], [6.9, 2.14, 13.41], [9.8, 8.18, 10.35], [13.82, 5.86, 2.39]]}}, "density": {"method": "The volume that VASP's r²SCAN+rVV10 gave after the learned potential's quench.", "known_error": "It was about 4% under the measured density in 32 chalcogenide glasses and films.", "g_per_cm3": 5.15}, "thermal_conductivity": {"method": "Calculated by the harmonic theory of Allen and Feldman, in r²SCAN+rVV10 without spin, by our plane-wave PAW DFT code. That relaxed the cell's atoms again at its volume, to 0.003 eV/Å, and found its force constants by perturbation theory, at 300 eV and Γ. They were interpolated to 4×4×4 wavevectors, with the long-ranged forces of the Born charges. A mode's diffusivity sums its couplings to the others by the heat flux, and we gave that sum's delta function a Gaussian's standard deviation of 0.29 meV, which is four spacings of the lower half of the modes. The modes have Bose–Einstein statistics, and the structure is frozen at every temperature. Anharmonicity, the long free paths of sound waves, any electrons' heat and a film's interfaces are left out.", "known_error": "It usually reads low, and it failed its check on changes. For about 35 chalcogenide glasses and films at room temperature, it gave a median of about 0.75 of the measured value, and 0.6 to 1.15 for eight in ten. Most bulk selenides read about 0.7, as did Ge₂Sb₂Te₅, the best-measured film, while one laboratory's films and two Te-rich glasses mostly read high. It followed the changes among bulk Ge–Ga–Se glasses, but among like tellurides it did worse than assuming none. Other temperatures are unchecked, and many such glasses soften or crystallise below 600 K.", "cautions": ["Some of these results are doubtful; see the notes after them."], "at_300_k_w_per_m_k": 0.121, "along_x_y_and_z_at_300_k_w_per_m_k": [0.116, 0.138, 0.108], "by_temperature_w_per_m_k": {"100 K": 0.115, "150 K": 0.118, "200 K": 0.12, "250 K": 0.12, "300 K": 0.121, "400 K": 0.121, "500 K": 0.121, "600 K": 0.121}, "notes_on_the_results": {"cautions": ["In this cell, some interpolated modes away from Γ are imaginary, and are left out."]}}, "dielectric_response": {"method": "Perturbation theory in r²SCAN+rVV10 by our DFT code, on one shifted k-point, with the ions' part from the harmonic modes at Γ. One soft mode can dominate that part in a cell.", "known_error": "These weren't checked against measurements, and defect levels in a quenched cell's gap can inflate them. In 99 chalcogenide cells the electronic constant was a median 6% above that of a method in VASP, and the static one 9%. In this cell, the program warned that the k-points may be too few for this response.", "electronic_dielectric_constant": 13.4, "static_dielectric_constant": 23.0, "mean_born_charges_e": {"Ge": 2.12, "Se": -1.63, "Te": -0.47}}, "run_times": ["r²SCAN+rVV10 relaxation, perturbation theory with a field and Allen–Feldman sums in our DFT code (100 atoms): 3,662 s on 16 vCPUs (AMD EPYC)."]}